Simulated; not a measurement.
{"material": "Ta(110) on TiN(110) (rock salt structure)", "family": "metal films on conducting carbides and nitrides", "design": {"metal": "Ta(110)", "substrate": "TiN(110)"}, "interface": "Ta(110) on TiN(110) (rock salt structure)", "metal_structure": "bcc", "model": "A clean film on a clean face, at 0 K. It is strained to a common cell with at least six of its atoms to a layer, and never to a smaller one or a multiple of that, even where the two lattices match, so it usually meets the face at many different sites. The work of adhesion is the work to part them, or twice the metal's surface energy if that is less. The contact angle follows from it by the Young–Dupré equation.", "method": "r²SCAN+rVV10 with PAW at 450 eV, in the DFT code. The learned potential PET-MAD searched for the face's reconstruction and the film's placing, and DFT relaxed the lowest that it found, with the ceramic's lower half held and the film's outer layers rigid. There is no dipole correction. Each material's crystal and surface energy, and an insulator's band edges, were calculated once beforehand, and aren't among this design's timed runs.", "check_against_measurements": {"summary": "The work of adhesion was compared with published wetting, mostly read at second hand (Samsonov 1980, Xiao 1996, Nicholas 1998, Frage 2002, and others). Nearly all is of liquid drops, whose works were divided by 0.78, the median ratio of the liquids' measured tensions to the calculated surface energies. Only six pairs on these crystals were scored, too few for a verdict. Changes between Ag, Cu, Co and Ni on TiN were 0.89 J/m² off, against 1.68 for predicting none. The one change of substrate was 2.7 J/m² off, against a single doubtful angle for Co on ZrN, so the least change is supported only for a change of metal. On TiN and TiC, Ag, Cu, Co and Sn came out 0.5 to 1.2 J/m² too high. Pairs that reacted in the laboratory or were disputed were left out, though some are allowed here, such as Co on TiC. The angle was not scored, and the height is unchecked. Those six are all on the rock salt structure. Two that were found later, Cu on Mo₂C and Ag on Ti₂SnC, were missed by 0.1 and 0.2 J/m². The second was calculated to wet fully, so its value is just twice silver's surface energy. The other structures are unchecked, as are films of Sb, Bi and compounds.", "properties": {"work of adhesion": {"bar": "missed, with an error in a change of 1.30 J/m² where at most 0.45 was allowed, on 4 independent changes where 8 were needed", "least_change_taken_as_resolved": "1.5 J/m²"}}}, "work_of_adhesion_J_per_m2": 3.98, "work_to_part_J_per_m2": 3.98, "work_to_part_before_sides_relax_J_per_m2": 4.7, "work_to_part_by_PET_MAD_J_per_m2": 3.73, "contact_angle_degrees": 67, "metal_surface_energy_J_per_m2": 2.86, "ceramic_surface_energy_mean_of_both_faces_J_per_m2": 3.23, "first_layer_above_highest_ceramic_atom_angstrom": 1.91, "first_layer_to_nearest_ceramic_atom": {"Ta–Ti": {"least_angstrom": 2.59, "mean_angstrom": 2.73}, "Ta–N": {"least_angstrom": 2.09, "mean_angstrom": 2.43}}, "area_angstrom2": 88.4, "film_principal_strains": [0.0523, -0.0059], "angle_as_laid_between_film_shortest_in_plane_bond_and_face_shortest_repeat_degrees": 32.2, "k_mesh": [3, 3, 1], "structure_relaxed_by_PET_MAD": {"cell_angstrom": [[2.988, 8.45, 0.0], [-8.963, 4.225, 0.0], [0.0, 0.0, 27.491]], "elements": ["Ti", "Ti", "Ti", "Ti", "Ti", "Ti", "Ti", "N", "N", "N", "N", "N", "N", "N", "Ti", "Ti", "Ti", "Ti", "Ti", "Ti", "Ti", "N", "N", "N", "N", "N", "N", "N", "Ti", "Ti", "Ti", "Ti", "Ti", "Ti", "Ti", "N", "N", "N", "N", "N", "N", "N", "Ti", "Ti", "Ti", "Ti", "Ti", "Ti", "Ti", "N", "N", "N", "N", "N", "N", "N", "Ti", "Ti", "Ti", "Ti", "Ti", "Ti", "Ti", "N", "N", "N", "N", "N", "N", "N", "Ti", "Ti", "Ti", "Ti", "Ti", "Ti", "Ti", "N", "N", "N", "N", "N", "N", "N", "Ta", "Ta", "Ta", "Ta", "Ta", "Ta", "Ta", "Ta", "Ta", "Ta", "Ta", "Ta", "Ta", "Ta", "Ta", "Ta", "Ta", "Ta", "Ta", "Ta", "Ta", "Ta", "Ta", "Ta", "Ta", "Ta", "Ta", "Ta", "Ta", "Ta", "Ta", "Ta", "Ta", "Ta", "Ta", "Ta", "Ta", "Ta", "Ta", "Ta", "Ta", "Ta", "Ta", "Ta"], "positions_angstrom": [[-4.482, 6.337, 5.639], [-4.482, 10.562, 5.639], [-1.494, 6.337, 5.639], [-1.494, 10.562, 5.639], [-7.469, 6.337, 5.639], [1.494, 6.337, 5.639], [-1.494, 2.112, 5.639], [-4.482, 4.226, 5.5], [-4.482, 8.451, 5.5], [-1.494, 4.226, 5.5], [-1.494, 8.451, 5.5], [-7.469, 4.226, 5.5], [1.494, 4.226, 5.5], [1.494, 8.451, 5.5], [-5.976, 4.225, 6.86], [-5.976, 8.45, 6.86], [-2.988, 4.225, 6.86], [-2.988, 8.45, 6.86], [2.987, 8.45, 6.86], [-0.001, 4.225, 6.86], [-0.001, 8.45, 6.86], [-5.975, 6.338, 6.949], [-5.975, 10.563, 6.949], [-2.988, 6.338, 6.949], [-2.988, 10.563, 6.949], [-0.0, 2.112, 6.949], [-0.0, 6.338, 6.949], [-2.988, 2.112, 6.949], [-4.482, 6.338, 8.447], [-4.482, 10.563, 8.447], [-1.494, 6.338, 8.447], [-4.482, 2.113, 8.447], [-7.469, 6.338, 8.447], [1.494, 6.338, 8.447], [-1.494, 2.113, 8.447], [-4.482, 4.225, 8.447], [-4.482, 8.45, 8.447], [-1.494, 4.225, 8.447], [-1.494, 8.45, 8.447], [-7.469, 4.225, 8.447], [1.494, 4.225, 8.447], [1.494, 8.45, 8.447], [-5.973, 4.223, 9.943], [-5.974, 8.444, 9.946], [-2.995, 4.23, 9.942], [-2.991, 8.45, 9.933], [0.0, 0.004, 9.925], [-0.006, 4.225, 9.928], [-0.008, 8.462, 9.945], [-5.994, 6.333, 9.977], [-5.99, 10.558, 9.957], [-2.998, 6.342, 9.974], [-2.979, 10.56, 9.974], [0.002, 2.115, 9.976], [0.014, 6.345, 9.958], [-2.971, 2.121, 9.976], [-4.551, 6.344, 11.529], [-4.538, 10.538, 11.507], [-1.45, 6.366, 11.506], [-1.444, 10.559, 11.522], [-7.468, 6.322, 11.565], [1.49, 6.344, 11.51], [-1.501, 2.141, 11.563], [-4.486, 4.224, 11.452], [-4.504, 8.44, 11.437], [-1.491, 4.245, 11.411], [-1.481, 8.462, 11.435], [-7.476, 4.21, 11.407], [-7.469, 8.446, 11.419], [1.486, 8.462, 11.412], [-6.004, 4.099, 12.792], [-6.023, 8.45, 12.826], [-2.97, 4.341, 12.792], [-2.993, 8.445, 12.772], [-5.993, 12.658, 12.758], [0.01, 4.254, 12.773], [0.036, 8.465, 12.817], [-6.063, 6.248, 13.107], [-5.971, 10.596, 13.031], [-2.996, 6.385, 12.902], [-2.988, 10.506, 12.905], [-0.004, 2.113, 13.027], [-0.006, 6.331, 13.024], [-2.904, 2.204, 13.095], [-4.697, 15.442, 14.735], [-2.575, 13.67, 15.135], [-0.435, 11.617, 15.119], [-7.253, 14.088, 14.756], [-5.034, 11.968, 15.207], [-2.843, 10.212, 14.982], [-0.843, 8.158, 15.338], [-7.48, 10.522, 14.68], [-5.131, 8.656, 15.351], [-0.154, 15.074, 14.975], [-6.955, 17.53, 15.246], [-4.635, 17.229, 17.25], [-2.464, 15.299, 17.366], [-0.267, 13.388, 17.379], [-7.056, 15.681, 17.299], [-4.917, 13.82, 17.289], [-2.744, 11.889, 17.379], [-0.55, 9.982, 17.36], [-7.332, 12.281, 17.244], [-5.196, 10.369, 17.396], [-2.997, 8.417, 17.395], [-0.805, 6.474, 17.404], [-4.767, 15.521, 19.661], [-2.594, 13.6, 19.661], [-0.421, 11.68, 19.661], [-7.211, 13.984, 19.661], [-5.039, 12.064, 19.661], [-2.866, 10.143, 19.661], [-0.693, 8.223, 19.661], [-7.483, 10.527, 19.661], [-5.31, 8.607, 19.661], [-0.15, 15.137, 19.661], [-6.94, 17.441, 19.661], [-4.631, 17.249, 21.992], [-2.458, 15.329, 21.992], [-0.286, 13.408, 21.992], [-7.076, 15.713, 21.992], [-4.903, 13.792, 21.992], [-2.73, 11.872, 21.992], [-0.557, 9.951, 21.992], [-7.347, 12.256, 21.992], [-5.174, 10.335, 21.992], [-3.002, 8.415, 21.992], [-0.829, 6.494, 21.992]]}, "structure_relaxed_by_DFT": {"cell_angstrom": [[2.988, 8.45, 0.0], [-8.963, 4.225, 0.0], [0.0, 0.0, 27.491]], "elements": ["Ti", "Ti", "Ti", "Ti", "Ti", "Ti", "Ti", "N", "N", "N", "N", "N", "N", "N", "Ti", "Ti", "Ti", "Ti", "Ti", "Ti", "Ti", "N", "N", "N", "N", "N", "N", "N", "Ti", "Ti", "Ti", "Ti", "Ti", "Ti", "Ti", "N", "N", "N", "N", "N", "N", "N", "Ti", "Ti", "Ti", "Ti", "Ti", "Ti", "Ti", "N", "N", "N", "N", "N", "N", "N", "Ti", "Ti", "Ti", "Ti", "Ti", "Ti", "Ti", "N", "N", "N", "N", "N", "N", "N", "Ti", "Ti", "Ti", "Ti", "Ti", "Ti", "Ti", "N", "N", "N", "N", "N", "N", "N", "Ta", "Ta", "Ta", "Ta", "Ta", "Ta", "Ta", "Ta", "Ta", "Ta", "Ta", "Ta", "Ta", "Ta", "Ta", "Ta", "Ta", "Ta", "Ta", "Ta", "Ta", "Ta", "Ta", "Ta", "Ta", "Ta", "Ta", "Ta", "Ta", "Ta", "Ta", "Ta", "Ta", "Ta", "Ta", "Ta", "Ta", "Ta", "Ta", "Ta", "Ta", "Ta", "Ta", "Ta"], "positions_angstrom": [[-4.482, 6.337, 5.639], [-4.482, 10.562, 5.639], [-1.494, 6.337, 5.639], [-1.494, 10.562, 5.639], [-7.469, 6.337, 5.639], [1.494, 6.337, 5.639], [-1.494, 2.112, 5.639], [-4.482, 4.226, 5.5], [-4.482, 8.451, 5.5], [-1.494, 4.226, 5.5], [-1.494, 8.451, 5.5], [-7.469, 4.226, 5.5], [1.494, 4.226, 5.5], [1.494, 8.451, 5.5], [-5.976, 4.225, 6.86], [-5.976, 8.45, 6.86], [-2.988, 4.225, 6.86], [-2.988, 8.45, 6.86], [2.987, 8.45, 6.86], [-0.001, 4.225, 6.86], [-0.001, 8.45, 6.86], [-5.975, 6.338, 6.949], [-5.975, 10.563, 6.949], [-2.988, 6.338, 6.949], [-2.988, 10.563, 6.949], [-0.0, 2.112, 6.949], [-0.0, 6.338, 6.949], [-2.988, 2.112, 6.949], [-4.482, 6.338, 8.447], [-4.482, 10.563, 8.447], [-1.494, 6.338, 8.447], [-4.482, 2.113, 8.447], [-7.469, 6.338, 8.447], [1.494, 6.338, 8.447], [-1.494, 2.113, 8.447], [-4.482, 4.225, 8.447], [-4.482, 8.45, 8.447], [-1.494, 4.225, 8.447], [-1.494, 8.45, 8.447], [-7.469, 4.225, 8.447], [1.494, 4.225, 8.447], [1.494, 8.45, 8.447], [-5.97, 4.219, 9.963], [-5.968, 8.444, 9.965], [-2.991, 4.234, 9.962], [-2.988, 8.45, 9.946], [0.0, -0.001, 9.955], [-0.001, 4.226, 9.956], [-0.008, 8.459, 9.962], [-5.992, 6.33, 9.961], [-5.982, 10.558, 9.951], [-2.988, 6.345, 9.966], [-2.988, 10.555, 9.966], [0.001, 2.113, 9.96], [0.01, 6.345, 9.951], [-2.971, 2.123, 9.961], [-4.523, 6.327, 11.496], [-4.556, 10.538, 11.529], [-1.414, 6.364, 11.531], [-1.457, 10.572, 11.49], [-7.476, 6.32, 11.543], [1.5, 6.34, 11.532], [-1.482, 2.136, 11.54], [-4.48, 4.226, 11.435], [-4.504, 8.436, 11.424], [-1.48, 4.238, 11.413], [-1.472, 8.465, 11.422], [-7.481, 4.216, 11.411], [-7.475, 8.45, 11.413], [1.501, 8.455, 11.406], [-5.994, 4.082, 12.787], [-6.017, 8.398, 12.821], [-2.965, 4.362, 12.788], [-2.988, 8.446, 12.743], [-5.983, 12.668, 12.791], [0.01, 4.24, 12.8], [0.042, 8.514, 12.814], [-6.062, 6.251, 13.091], [-5.955, 10.564, 13.098], [-3.004, 6.396, 12.888], [-2.972, 10.498, 12.894], [-0.001, 2.113, 13.032], [-0.01, 6.359, 13.085], [-2.901, 2.198, 13.082], [-4.674, 15.464, 14.726], [-2.535, 13.662, 15.071], [-0.456, 11.642, 15.06], [-7.272, 14.078, 14.738], [-4.956, 11.954, 15.163], [-2.795, 10.181, 14.955], [-0.835, 8.082, 15.247], [-7.48, 10.521, 14.679], [-5.127, 8.75, 15.261], [-0.187, 15.123, 14.953], [-7.024, 17.546, 15.2], [-4.638, 17.229, 17.184], [-2.47, 15.319, 17.28], [-0.261, 13.402, 17.314], [-7.051, 15.68, 17.218], [-4.902, 13.836, 17.211], [-2.729, 11.894, 17.31], [-0.52, 9.978, 17.276], [-7.316, 12.295, 17.174], [-5.176, 10.371, 17.33], [-2.986, 8.426, 17.318], [-0.802, 6.487, 17.334], [-4.755, 15.531, 19.534], [-2.582, 13.61, 19.534], [-0.409, 11.69, 19.534], [-7.199, 13.994, 19.534], [-5.026, 12.074, 19.534], [-2.853, 10.153, 19.534], [-0.681, 8.233, 19.534], [-7.471, 10.538, 19.534], [-5.298, 8.617, 19.534], [-0.137, 15.147, 19.534], [-6.927, 17.451, 19.534], [-4.619, 17.259, 21.864], [-2.446, 15.339, 21.864], [-0.273, 13.418, 21.864], [-7.063, 15.723, 21.864], [-4.89, 13.802, 21.864], [-2.718, 11.882, 21.864], [-0.545, 9.961, 21.864], [-7.335, 12.266, 21.864], [-5.162, 10.346, 21.864], [-2.989, 8.425, 21.864], [-0.816, 6.504, 21.864]]}, "run_times": ["search of a film's placings with PET-MAD (128 atoms): 144 s on 16 vCPUs (AMD EPYC).", "r²SCAN+rVV10 relaxation of a slab, 5 runs (44 to 128 atoms): 54 to 517 s each on 16 vCPUs (AMD EPYC, Intel Xeon)."]}